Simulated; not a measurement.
{"formula": "MgGa2SiN4", "space_group": "I-42m", "property": "point defect", "of": {"defect": "Zn on Ga's site"}, "method": {"name": "HSE06 supercell at one k-point, with the atoms held where r²SCAN left them after a search in PBEsol, and corrected for its size", "program": "VASP 6.6.1, with our DFT code for the band gap and the permittivities, and pydefect 0.10.1 for the correction", "known_error": "Only two deep acceptors' levels were checked, which were 0.06 and 0.13 eV deeper than measured."}, "notes": ["Charges from +3 to −1 were calculated, in a supercell of 80 atoms whose images lie 9.6 Å apart. There, at one mean-value k-point, away from Γ, VASP relaxed 19 defect structures with PBEsol, and then, with r²SCAN, the best at each charge that the defect held. A relaxation stops, often at its first step in the second functional, once it is predicted to gain under 4 meV more in the first or 8 meV in the second, and that gain is counted. One that runs out of steps may have up to 50 meV left. The size correction (after Kumagai and Oba) uses a static permittivity of 8.8 to 9.5 by axis.", "Each charge's spin was chosen at a k-point that splits degenerate levels, and in PBEsol unless another came close there, so a higher one may be the true one. Only the nearest neighbours are listed, so longer bonds may be left out.", "The remaining notes are on the crystal's structure and ground state.", "The gap in r²SCAN is typically 20 to 30% too narrow, by our tests."], "caution": "Some of these results are doubtful; see the notes after them.", "values": {"host_band_gap_eV": 4.19, "stable_charges": [1, 0, -1], "transition_levels": [{"charges": "+1/0", "above_valence_band_eV": 0.11, "below_conduction_band_eV": 4.08}, {"charges": "0/-1", "above_valence_band_eV": 0.63, "below_conduction_band_eV": 3.56}]}, "structure": {"cell": {"a": 4.538, "c": 8.505}, "sites": [["Mg", "2a", 0, 0, 0], ["Ga", "4d", 0, 0.5, 0.25], ["Si", "2b", 0, 0, 0.5], ["N", "8i", 0.2211, 0.2211, 0.3793]], "relaxed_in": "r²SCAN", "starting_structure": "a calculated one from the Alexandria database"}, "ground_state": {"method": "r²SCAN", "program": "our DFT code", "energy_above_hull_meV_per_atom": 29, "magnetic_order": "none"}, "notes_on_the_results": {"notes": ["VASP then ran HSE06 on four of the defect's structures and on the perfect cell, with the atoms held. Those are the states that were stable in r²SCAN or might become so, and the hybrid hasn't tested any other charge. The valence-band top is the perfect cell's highest level, moved by r²SCAN's step from its k-point to the true top, and the gap of 4.2 eV is HSE06's by our DFT code.", "As the Fermi level rises through the gap, the defect's charge goes from +1 to 0, then −1. (+1/0) lies 0.11 eV above the valence-band top and 4.08 eV below the conduction-band bottom. (0/−1) lies 0.63 eV above the valence-band top and 3.56 eV below the conduction-band bottom.", "Counting from the valence-band top, the study from r²SCAN's energies, in the same gap, has (+1/0) at 0.46 eV; (0/−1) at 0.96 eV. Not all of that study's levels are settled.", "At a charge of −1, it has 4 N at 2.03 Å, where Ga had 4 N at 1.95 Å. At a charge of 0, with one unpaired electron and 60% of the atoms' spin on two N, it has 4 N at 1.99 to 2.04 Å, where Ga had 4 N at 1.95 Å. At a charge of +1, with two unpaired electrons and 59% of the atoms' spin on four N, it has 4 N at 2.01 Å, where Ga had 4 N at 1.95 Å.", "The level (+1/0) lies so near the valence-band top that the charge +1 may not be stable. HSE06 often makes so wide a gap too narrow, by a few tenths of an eV or, in the widest, by over 2 eV, so levels may lie further from one edge or both than is given, and one just inside the true gap may be missed."]}, "run_times": {"this_property": ["Our DFT code, r²SCAN single point (8 atoms, 5×5×5 k-mesh): 7 s on 4 vCPUs (AMD EPYC).", "Our DFT code, HSE06 single point with band energies (8 atoms, 75 k-points, bands at 3 k-points): 24 s on 16 vCPUs (AMD EPYC).", "Our DFT code, r²SCAN single point with band energies (8 atoms, 245 k-points, bands at 4 k-points): 8 s on 4 vCPUs (AMD EPYC).", "Our DFT code, r²SCAN DFPT Γ-point phonons, permittivity and Born charges with their ground state (8 atoms, 5×5×5 k-mesh, further k-points of its own for the field's response): 4 s on one H100 GPU.", "pydefect, finite-size charge corrections, 29 runs: 2 to 3 s each on 4 vCPUs, summing to 69 s.", "Its runs, timed or not, include those on the perfect crystal, and the semilocal search for the defect's structures."]}}